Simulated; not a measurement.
{"formula": "V2Sn", "space_group": "I4/mmm", "property": "band gap and magnetic moments under pressure", "method": {"name": "r²SCAN, from cells of slightly less and more volume with the shape and atoms relaxed, at 0 K", "program": "dft", "known_error": "In our tests of r²SCAN on nine mostly stiff crystals without moments, the gap's dE/d ln V was on average 1.0 eV from the measured one and its dE/dP 7 meV per GPa, though a soft crystal's error per GPa can be many times that, and those tests say nothing of a magnet's slopes."}, "notes": ["The slopes leave out spin–orbit coupling, which can change them.", "The remaining notes are on the crystal's structure and ground state.", "In an intermetallic compound, boride, carbide or silicide of a transition metal, the gap in r²SCAN can be too wide as well as too narrow.", "r²SCAN can choose the wrong magnetic order, or give one to a crystal that really has none."], "values": {"gap_slope_with_pressure_meV_per_GPa": -21.8, "gap_slope_with_log_volume_eV": 2.49, "least_direct_gap_slope_with_log_volume_eV": 2.37, "log_moment_slope_with_log_volume": 1.91, "hydrostatic_bulk_modulus_GPa": 114}, "structure": {"cell": {"a": 3.343, "c": 8.827}, "sites": [["V", "4e", 0, 0, 0.3207], ["Sn", "2a", 0, 0, 0]], "relaxed_in": "r²SCAN", "starting_structure": "a calculated one from the Open Quantum Materials Database"}, "ground_state": {"method": "r²SCAN", "program": "dft", "energy_above_hull_meV_per_atom": 0, "band_gap_eV": 0.53, "band_gap_with_spin_orbit_eV": 0.53, "magnetic_order": "antiferromagnetic"}, "notes_on_the_results": {"notes": ["With 2% less and more volume (steps of 0.02 in ln V), and the shape and atoms relaxed, in the same magnetic order, the pressure changes by +2.40 and −2.18 GPa, which is a bulk modulus of 114 GPa. Each 1% of volume changes a by 0.36% and c by 0.27%.", "The r²SCAN gap changes by −50 meV when squeezed and by +50 meV when stretched, so dE/d ln V is 2.49 eV and dE/dP is −21.8 meV per GPa.", "The least direct gap changes by −47 meV when squeezed and by +47 meV when stretched, so its dE/d ln V is 2.37 eV and its dE/dP is −20.7 meV per GPa.", "The integral of the spin density's size, which is 1.35 μB per atom, changes by −3.88% when squeezed and by +3.75% when stretched, so d ln m/d ln V is 1.91."]}, "run_times": {"this_property": ["r²SCAN relaxation in a fixed cell, 5 runs (3 atoms, 864 k-points, spin-polarised): from 9 s (1 step) to 18 s (3 steps) on 4 vCPUs (AMD EPYC), summing to 67 s.", "r²SCAN single point with band energies, 3 runs (3 atoms, 864 k-points, bands at 58 k-points, spin-polarised): 11 to 12 s each on 4 vCPUs (AMD EPYC), summing to 34 s.", "Together these used 6.7 vCPU-minutes."]}}